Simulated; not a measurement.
{"formula": "C11H15NO", "space_group": "P-1", "property": "refractive index and optical absorption", "method": {"name": "r²SCAN+rVV10 by independent particles, moved to HSE06's gap, without excitons, local fields, phonons or spin–orbit coupling", "program": "dft", "known_error": "In our tests on three crystals of molecules or rare-gas atoms the refractive index was 6 to 9% too high, partly because their relaxed cells are denser than the measured ones."}, "notes": ["Local fields, which are strong in a molecule or a molecular ion, would lower the index most along its bonds, and can halve the birefringence, though they hardly changed a carbonate's.", "The onsets rest on HSE06's gap, which is too narrow in such crystals, and leave out excitons, which lower a real edge and so take back much of that error, or reverse it. In our two tests, that gap lay 0.3 and 0.4 eV above the measured edge of absorption.", "Coordinates of k are in the reciprocal axes of the conventional cell.", "The remaining notes are on the crystal's structure and ground state.", "In a crystal of molecules, the gap in r²SCAN+rVV10 was typically 35 to 45% narrower than by G₀W₀ in our tests."], "structure": {"cell": {"a": 4.864, "b": 9.695, "c": 10.447, "alpha": 82.12, "beta": 83.92, "gamma": 77.49}, "sites": [["C", "2i", 0.0063, 0.2022, 0.3012], ["C", "2i", 0.0355, 0.8138, 0.9329], ["C", "2i", 0.0734, 0.1717, 0.5331], ["C", "2i", 0.1435, 0.2221, 0.1638], ["C", "2i", 0.1881, 0.3751, 0.1322], ["C", "2i", 0.2518, 0.2241, 0.6172], ["C", "2i", 0.2867, 0.3647, 0.5972], ["C", "2i", 0.382, 0.1327, 0.7181], ["C", "2i", 0.4256, 0.6783, 0.2216], ["C", "2i", 0.4451, 0.4138, 0.6776], ["C", "2i", 0.4568, 0.819, 0.2018], ["H", "2i", 0.0116, 0.5488, 0.8545], ["H", "2i", 0.0731, 0.9218, 0.9089], ["H", "2i", 0.0701, 0.1954, 0.9697], ["H", "2i", 0.0717, 0.0598, 0.5661], ["H", "2i", 0.1454, 0.7697, 0.4585], ["H", "2i", 0.1906, 0.436, 0.5175], ["H", "2i", 0.2407, 0.7408, 0.933], ["H", "2i", 0.2718, 0.3932, 0.0314], ["H", "2i", 0.3375, 0.3951, 0.1946], ["H", "2i", 0.2984, 0.6409, 0.16], ["H", "2i", 0.3521, 0.1512, 0.1607], ["H", "2i", 0.3855, 0.1879, 0.3747], ["H", "2i", 0.3559, 0.0231, 0.733], ["H", "2i", 0.3551, 0.8912, 0.1238], ["H", "2i", 0.4657, 0.5242, 0.6613], ["O", "2i", 0.2492, 0.7983, 0.678], ["N", "2i", 0.1761, 0.1891, 0.397]], "relaxed_in": "r²SCAN+rVV10", "starting_structure": "a measured one from the Crystallography Open Database"}, "values": {"refractive_index_at_long_wavelengths": 1.68, "electronic_permittivity": 2.81, "refractive_index_at_589_nm": 1.7, "refractive_index_at_589_nm_by_polarisation": {"at 49° from a": 1.56, "at 21° from b": 1.73, "at 39° from c": 1.82}, "birefringence_at_long_wavelengths": 0.231, "birefringence_at_589_nm": 0.258, "abbe_number": 33, "onset_of_direct_absorption_at_1_per_μm_eV": 5.24, "onset_above_band_gap_eV": 0.21, "onset_of_direct_absorption_at_10_per_μm_eV": 5.51, "direct_absorption_at_589_nm_per_μm": 0, "efficiency_of_an_ideal_solar_cell_0.5_μm_thick_by_direct_absorption_percent": 0.0}, "ground_state": {"method": "r²SCAN+rVV10", "program": "dft", "energy_above_hull_meV_per_atom": 106, "magnetic_order": "none"}, "notes_on_the_results": {"notes": ["Every transition is moved up by 0.99 eV, which makes the least direct gap 5.22 eV, as in HSE06. The band gap in HSE06 is 5.02 eV, and without phonons nothing is absorbed between the two.", "The transition across r²SCAN+rVV10's least direct gap, at the zone-boundary point k = (0, 0.5, 0), is weak: its Kane energy 2|p|²/m is 0.20 eV, as a mean over polarisations. The first transition at that point whose mean Kane energy is 1 eV or more lies 0.62 eV higher.", "Some polarisation reaches 1 per μm at 5.22 eV, and at 5.63 eV all of them do, a spread of 0.42 eV. The first polarisation lies at 43° from b and the last at 48° from a, 85° apart.", "Up to 12 eV, the mean ε₂, smoothed by 0.1 eV, has peaks of 3.7 at 6.0 eV, 4.3 at 6.4 eV and 0.66 at 7.4 eV.", "The remaining notes are on the crystal's structure and ground state.", "Its volume ends 6% smaller than in the measured structure from which it began. The calculation leaves out thermal and zero-point expansion."]}, "run_times": {"this_property": ["HSE06 single point with band energies (56 atoms, 12 k-points, bands at 5 k-points): 28 s on 16 vCPUs (AMD EPYC).", "r²SCAN+rVV10 single point with independent-particle optics (56 atoms, 48 k-points, 12-point k-mesh for the optics, 194 bands, k·p interpolation between the k-points): 26 s on 16 vCPUs (AMD EPYC).", "r²SCAN+rVV10 single point with independent-particle optics (56 atoms, 48 k-points, 1 k-point for the optics, 81 empty bands): 23 s on 16 vCPUs (AMD EPYC).", "Together these used 21 vCPU-minutes."]}}